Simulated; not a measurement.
{"formula": "NaInO2", "space_group": "R-3m", "property": "orbital make-up of the electronic states", "method": {"name": "r²SCAN, with Löwdin's projections of the states", "program": "our DFT code", "known_error": "In our tests on 61 crystals, our DFT code and VASP agreed within 0.05 eV on a centre and 1 point on a share nine times in ten, but another choice of orbitals often changes a share by 10 to 60% of itself, and typically moves a centre by 0.1 eV, or by 0.3 for an early metal's d and 0.7 for a metal's p."}, "notes": ["Our DFT code projects the states on free atoms' orbitals, made orthogonal by Löwdin's method, and our own script averages over energy, so counts and shares are approximate.", "A shell's centre is the mean energy of the middle 80% of its filled states, over all its element's atoms, and its marks are the means around their 10% and 90% points. Its count includes its share of the bonds, so a formally empty shell has one too.", "What a shell has below the lowest energy that is counted, as in the 2s bands of N, O and F, is left out, so its count can be short.", "Energies are from the valence-band top, and states are counted down to −12 eV, or −17 for In 5s. A shell may have gaps between its marks, so its centre is a mean and needn't be a level. Weight in a distant band can pull a mark far out, and the centre too.", "The shares of the highest filled and the lowest empty state are means over any states that are degenerate with them. Those within 0.3 eV can differ, since a flatter band nearby can outweigh that state.", "These states are calculated without spin–orbit coupling, which would split In 5p.", "The remaining notes are on the crystal's structure and ground state.", "The gap in r²SCAN is typically 20 to 30% too narrow, by our tests."], "caution": "Some of these results are doubtful; see the notes after them.", "values": {"filled_shells": {"In 5s": {"electrons_per_atom": 0.6, "centre_eV": -4.13, "lower_mark_eV": -4.4, "upper_mark_eV": -3.4}, "In 5p": {"electrons_per_atom": 0.8, "centre_eV": -2.44, "lower_mark_eV": -3.6, "upper_mark_eV": -1.2}, "O 2p": {"electrons_per_atom": 5.1, "centre_eV": -1.45, "lower_mark_eV": -3.8, "upper_mark_eV": -0.2}}, "shares_within_0.3_eV_of_the_valence_band_top_percent": {"O 2p": 95, "the rest": 4}, "shares_within_0.3_eV_of_the_conduction_band_bottom_percent": {"In 5s": 22, "O 2p": 13, "In 5p": 1, "the rest": 64}, "shares_of_the_highest_filled_state_percent": {"O 2p": 95, "the rest": 5}, "shares_of_the_lowest_empty_state_percent": {"In 5s": 22, "O 2p": 9, "the rest": 69}}, "structure": {"cell": {"a": 3.241, "c": 16.317}, "sites": [["Na", "3a", 0, 0, 0], ["In", "3b", 0, 0, 0.5], ["O", "6c", 0, 0, 0.2381]], "relaxed_in": "r²SCAN", "starting_structure": "a calculated one from the Materials Project"}, "ground_state": {"method": "r²SCAN", "program": "our DFT code", "energy_above_hull_meV_per_atom": 0, "magnetic_order": "none"}, "notes_on_the_results": {"notes": ["The rest of the states lies in shells that aren't named, such as most elements' outer s, or in no orbital, as between the atoms. At the conduction-band bottom it is so large that the named shells are a poor description. Most metals' empty p shells aren't projected on, so their neighbours' counts and shares take in part of that weight.", "The remaining notes are on the crystal's structure and ground state.", "Learned potentials relaxed some other structures of this formula and put them higher, and DFT didn't calculate them, so one may still be lower."]}, "run_times": {"this_property": ["Our DFT code, r²SCAN single point with density of states (4 atoms, 9×9×9 k-mesh, 20×20×20 k-mesh for the density of states): 44 s on 4 vCPUs (Intel Xeon)."]}}